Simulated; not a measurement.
{"formula": "C12H17PS3", "space_group": "P2_1", "property": "electric field gradients and quadrupole couplings", "method": {"name": "r²SCAN+rVV10", "program": "dft", "known_error": "In our tests on 74 crystals, 83 quadrupole couplings of various elements lay typically 10% from the measured ones, and within 25% four times in five, though small ones can be far off."}, "notes": ["The gradients are for atoms at rest. Vzz is the tensor's principal value of largest size. A coupling is the size of eQVzz/h, for the isotope's tabulated quadrupole moment Q (Stone, IAEA, INDC(NDS)-0833, 2021). A site's number counts its element's sites in the structure's order.", "Our tests had no ²H. Where water or a CH₃, NH₃ or NH₄ group turns, a measured coupling is an average, and can be far smaller.", "The remaining notes are on the crystal's structure and ground state.", "In a crystal of molecules, the gap in r²SCAN+rVV10 was typically 35 to 45% narrower than by G₀W₀ in our tests."], "caution": "Some of these results are doubtful; see the notes after them.", "values": {"sites": {"C1": {"Vzz_1e21_V_per_m2": 3.15, "asymmetry": 0.1}, "C2": {"Vzz_1e21_V_per_m2": 3.0, "asymmetry": 0.14}, "C3": {"Vzz_1e21_V_per_m2": 2.45, "asymmetry": 0.48}, "C4": {"Vzz_1e21_V_per_m2": 3.55, "asymmetry": 0.05}, "C5": {"Vzz_1e21_V_per_m2": 2.37, "asymmetry": 0.38}, "C6": {"Vzz_1e21_V_per_m2": 2.08, "asymmetry": 0.58}, "C7": {"Vzz_1e21_V_per_m2": -1.02, "asymmetry": 0.86}, "C8": {"Vzz_1e21_V_per_m2": 2.96, "asymmetry": 0.2}, "C9": {"Vzz_1e21_V_per_m2": 2.36, "asymmetry": 0.56}, "C10": {"Vzz_1e21_V_per_m2": 2.33, "asymmetry": 0.54}, "C11": {"Vzz_1e21_V_per_m2": 2.96, "asymmetry": 0.12}, "C12": {"Vzz_1e21_V_per_m2": -0.99, "asymmetry": 0.88}, "H1": {"Vzz_1e21_V_per_m2": 2.81, "asymmetry": 0.07, "isotope": "2H", "quadrupole_coupling_size_MHz": 0.194, "highest_NQR_line_MHz": 0.149}, "H2": {"Vzz_1e21_V_per_m2": 2.75, "asymmetry": 0.05, "isotope": "2H", "quadrupole_coupling_size_MHz": 0.19, "highest_NQR_line_MHz": 0.145}, "H3": {"Vzz_1e21_V_per_m2": 2.62, "asymmetry": 0.04, "isotope": "2H", "quadrupole_coupling_size_MHz": 0.181, "highest_NQR_line_MHz": 0.138}, "H4": {"Vzz_1e21_V_per_m2": 2.67, "asymmetry": 0.03, "isotope": "2H", "quadrupole_coupling_size_MHz": 0.184, "highest_NQR_line_MHz": 0.14}, "H5": {"Vzz_1e21_V_per_m2": 2.87, "asymmetry": 0.05, "isotope": "2H", "quadrupole_coupling_size_MHz": 0.198, "highest_NQR_line_MHz": 0.151}, "H6": {"Vzz_1e21_V_per_m2": 2.77, "asymmetry": 0.05, "isotope": "2H", "quadrupole_coupling_size_MHz": 0.192, "highest_NQR_line_MHz": 0.146}, "H7": {"Vzz_1e21_V_per_m2": 2.69, "asymmetry": 0.03, "isotope": "2H", "quadrupole_coupling_size_MHz": 0.186, "highest_NQR_line_MHz": 0.141}, "H8": {"Vzz_1e21_V_per_m2": 2.78, "asymmetry": 0.04, "isotope": "2H", "quadrupole_coupling_size_MHz": 0.192, "highest_NQR_line_MHz": 0.146}, "H9": {"Vzz_1e21_V_per_m2": 2.66, "asymmetry": 0.05, "isotope": "2H", "quadrupole_coupling_size_MHz": 0.184, "highest_NQR_line_MHz": 0.14}, "H10": {"Vzz_1e21_V_per_m2": 2.72, "asymmetry": 0.05, "isotope": "2H", "quadrupole_coupling_size_MHz": 0.188, "highest_NQR_line_MHz": 0.144}, "H11": {"Vzz_1e21_V_per_m2": 2.71, "asymmetry": 0.04, "isotope": "2H", "quadrupole_coupling_size_MHz": 0.187, "highest_NQR_line_MHz": 0.142}, "H12": {"Vzz_1e21_V_per_m2": 2.69, "asymmetry": 0.04, "isotope": "2H", "quadrupole_coupling_size_MHz": 0.186, "highest_NQR_line_MHz": 0.141}, "H13": {"Vzz_1e21_V_per_m2": 2.65, "asymmetry": 0.04, "isotope": "2H", "quadrupole_coupling_size_MHz": 0.183, "highest_NQR_line_MHz": 0.139}, "H14": {"Vzz_1e21_V_per_m2": 2.67, "asymmetry": 0.03, "isotope": "2H", "quadrupole_coupling_size_MHz": 0.184, "highest_NQR_line_MHz": 0.14}, "H15": {"Vzz_1e21_V_per_m2": 2.91, "asymmetry": 0.06, "isotope": "2H", "quadrupole_coupling_size_MHz": 0.201, "highest_NQR_line_MHz": 0.154}, "H16": {"Vzz_1e21_V_per_m2": 2.87, "asymmetry": 0.07, "isotope": "2H", "quadrupole_coupling_size_MHz": 0.198, "highest_NQR_line_MHz": 0.152}, "H17": {"Vzz_1e21_V_per_m2": 2.68, "asymmetry": 0.05, "isotope": "2H", "quadrupole_coupling_size_MHz": 0.185, "highest_NQR_line_MHz": 0.141}, "P": {"Vzz_1e21_V_per_m2": -0.96, "asymmetry": 0.43}, "S1": {"Vzz_1e21_V_per_m2": 19.1, "asymmetry": 0.04, "Vzz_axis": "towards a neighbouring P", "isotope": "33S", "quadrupole_coupling_size_MHz": 32.1, "highest_NQR_line_MHz": 16.1}, "S2": {"Vzz_1e21_V_per_m2": -26.0, "asymmetry": 0.65, "Vzz_axis": "along b", "isotope": "33S", "quadrupole_coupling_size_MHz": 43.7, "highest_NQR_line_MHz": 23.3}, "S3": {"Vzz_1e21_V_per_m2": -25.8, "asymmetry": 0.65, "Vzz_axis": "at 89° to its shortest bond (to C)", "isotope": "33S", "quadrupole_coupling_size_MHz": 43.4, "highest_NQR_line_MHz": 23.2}}}, "structure": {"cell": {"a": 6.549, "b": 7.129, "c": 14.478, "beta": 100.41}, "sites": [["C", "2a", 0.0132, 0, 0.4902], ["C", "2a", 0.0586, 0.033, 0.5861], ["C", "2a", 0.1417, 0.4514, 0.0581], ["C", "2a", 0.1618, 0.0344, 0.4346], ["C", "2a", 0.2116, 0.2634, 0.1034], ["C", "2a", 0.2549, 0.099, 0.6277], ["C", "2a", 0.2869, 0.9021, 0.8016], ["C", "2a", 0.3568, 0.1004, 0.4757], ["C", "2a", 0.3679, 0.7868, 0.116], ["C", "2a", 0.4037, 0.7432, 0.7639], ["C", "2a", 0.4048, 0.1314, 0.5721], ["C", "2a", 0.4348, 0.7283, 0.2178], ["H", "2a", 0.0588, 0.5083, 0.3709], ["H", "2a", 0.0408, 0.4197, 0.9912], ["H", "2a", 0.0512, 0.5328, 0.1005], ["H", "2a", 0.0732, 0.1747, 0.0966], ["H", "2a", 0.1384, 0.4465, 0.5414], ["H", "2a", 0.1247, 0.0092, 0.3596], ["H", "2a", 0.1207, 0.8683, 0.7854], ["H", "2a", 0.2204, 0.8608, 0.1096], ["H", "2a", 0.3263, 0.6269, 0.2383], ["H", "2a", 0.3462, 0.7247, 0.6886], ["H", "2a", 0.3213, 0.1935, 0.0662], ["H", "2a", 0.3296, 0.914, 0.8778], ["H", "2a", 0.369, 0.6131, 0.7979], ["H", "2a", 0.4317, 0.8539, 0.2614], ["H", "2a", 0.473, 0.1283, 0.4327], ["H", "2a", 0.4418, 0.682, 0.3972], ["H", "2a", 0.4812, 0.8824, 0.0947], ["P", "2a", 0.3031, 0.1368, 0.7533], ["S", "2a", 0.1015, 0.3065, 0.7957], ["S", "2a", 0.3172, 0.2622, 0.2286], ["S", "2a", 0.3418, 0.6038, 0.0276]], "relaxed_in": "r²SCAN+rVV10", "starting_structure": "a measured one from the Crystallography Open Database"}, "ground_state": {"method": "r²SCAN+rVV10", "program": "dft", "energy_above_hull_meV_per_atom": 104, "magnetic_order": "none"}, "notes_on_the_results": {"notes": ["By Löwdin's projections, S1's p orbital along the axis of Vzz holds 1.19 electrons, and the two across it 1.79 each on average; S2's p orbital along the axis of Vzz holds 1.89 electrons, and the two across it 1.16 each on average; S3's p orbital along the axis of Vzz holds 1.90 electrons, and the two across it 1.16 each on average. These counts move charge from anions to cations, so they compare only between sites with like neighbours, and to about 0.03 electron. In our tests such counts followed large changes of a gradient, but not always those of about 10%.", "Where the asymmetry is near 1, Vzz's sign and axis say little."]}, "run_times": {"this_property": ["r²SCAN+rVV10 single point with electric field gradients (66 atoms, 60 k-points): 24 s on 16 vCPUs (AMD EPYC).", "r²SCAN+rVV10 single point (66 atoms, 60 k-points): 37 s on 16 vCPUs (AMD EPYC).", "Together these used 16 vCPU-minutes."]}}